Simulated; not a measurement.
{"formula": "BaGeTeO6", "space_group": "P-6c2", "property": "point defect", "of": {"defect": "F on O's site"}, "method": {"name": "r²SCAN supercell at one k-point, searched from several starting structures in PBEsol, corrected for its size, and set against HSE06's band edges", "program": "VASP 6.6.1, with our DFT code for the band edges and the permittivity, and pydefect 0.10.1 for the correction", "known_error": "Twenty donors' levels were 0.15 eV from measured ones on average, but the seven deeper than 0.1 eV were 0.4 off and the worst 1.4; formation energies were 0.5 eV off for Schottky and Frenkel pairs, nearly all in halides, and a like calculation of neutral oxygen vacancies was 0.8 eV off."}, "notes": ["Charges from +1 to −1 were calculated, in a supercell of 72 atoms whose images lie 10.2 Å apart. There, at one mean-value k-point, away from Γ, VASP relaxed eleven defect structures with PBEsol, and then, with r²SCAN, the best at each charge that the defect held. A relaxation stops, often at its first step in the second functional, once it is predicted to gain under 4 meV more in the first or 8 meV in the second, and that gain is counted. One that runs out of steps may have up to 50 meV left. The size correction (after Kumagai and Oba) uses a static permittivity of 7.7 to 9.7 by axis.", "The remaining notes are on the crystal's structure and ground state.", "The gap in r²SCAN is typically 20 to 30% too narrow, by our tests."], "caution": "Some of these results are doubtful; see the notes after them.", "structure": {"cell": {"a": 5.109, "c": 11.669}, "sites": [["Ba", "2b", 0, 0, 0.25], ["Ge", "2c", "1/3", "2/3", 0], ["Te", "2e", "2/3", "1/3", 0], ["O", "12l", 0.0039, 0.3885, 0.093]], "relaxed_in": "r²SCAN", "starting_structure": "a calculated one from the Open Quantum Materials Database"}, "values": {"host_band_gap_eV": 4.95, "stable_charges": [1, 0, -1], "transition_levels": [{"charges": "+1/0", "above_valence_band_eV": 3.69, "below_conduction_band_eV": 1.25}, {"charges": "0/-1", "above_valence_band_eV": 3.73, "below_conduction_band_eV": 1.22}], "formation_energy_with_fermi_level_at_valence_band_top_eV": {"+1": -1.88, "0": 1.81, "-1": 5.54}, "formation_energy_with_fermi_level_in_mid_gap_eV": 0.59, "growth_for_these_energies": {"favours_the_defect": "most", "chemical_potentials_from_elements_at_0_K_eV": {"F": -2.88, "O": -1.1}, "in_equilibrium_with": ["solid GeO₂ from the Materials Project", "solid BaF₂ from the Materials Project", "solid Ge(TeO₃)₂ from the Materials Project"]}, "unpaired_electrons": {"+1": 0, "0": 1, "-1": 0}, "capture_of_a_carrier": {"charge_before": 0, "captures": "hole", "zero_phonon_line_eV": 3.69, "relaxation_energy_eV": 1.64, "mean_phonon_energy_meV": 55, "huang_rhys_factor": 29.6, "classical_barrier_to_nonradiative_capture_eV": 0.64, "emission_peak_if_radiative_eV": 2.05, "emission_width_at_300_K_eV": 0.8}}, "ground_state": {"method": "r²SCAN", "program": "our DFT code", "energy_above_hull_meV_per_atom": 0, "magnetic_order": "none"}, "notes_on_the_results": {"notes": ["Aligned by the mean electrostatic potential, HSE06's valence-band top lies 0.79 eV below r²SCAN's, and its conduction-band bottom 0.33 eV above r²SCAN's, whose gap is 3.82 eV with the supercell's settings. These values leave out spin–orbit coupling, which hardly changes the ground state's gap. Unless it is said below, a deep level stays put while those edges move, so its depth changes by that edge's shift.", "At a charge of +1, it has 1 Te at 2.08 Å, 1 Ge at 2.17 Å, 1 O at 2.44 Å and 1 Ba at 2.72 Å, where O had 1 Ge at 1.91 Å, 1 Te at 1.93 Å, 1 O at 2.46 Å and 1 Ba at 2.69 Å. At a charge of 0, with one unpaired electron and 88% of the atoms' spin on one Te and four O, it has 1 Ge at 1.96 Å, 1 Te at 2.45 Å and 1 Ba at 2.62 Å, where O had 1 Ge at 1.91 Å, 1 Te at 1.93 Å and 1 Ba at 2.69 Å, and lies 0.4 Å off the site. At a charge of −1, it has 1 Ge at 1.93 Å and 1 Ba at 2.56 Å, where O had 1 Ge at 1.91 Å, 1 Te at 1.93 Å and 1 Ba at 2.69 Å (of which 1 Te is now 2.64 Å away), and lies 0.8 Å off the site.", "At a charge of 0 the defect can capture a hole from the valence-band top, which frees 3.69 eV. The atoms then move, by 3.5 amu^½ Å in mass-weighted distance, and give 1.64 eV to phonons, so the emission peaks at 2.05 eV. Of that relaxation, 0.35 eV is the correction for the cell's size, mostly for the ions' polarisation beyond it. The motion and its forces are only those within the cell. By the forces that set off that motion, the phonons' mean energy is 55 meV, and so the Huang–Rhys factor is 30. That makes the band 0.71 eV wide at half its height in the cold, and 0.80 eV at 300 K. The two states' parabolas cross 0.64 eV up, which is the classical barrier to capture without light. Any error in HSE06's gap passes into these energies. Stiff modes rule the phonons' mean energy, so the Huang–Rhys factor is a lower bound. The hole is taken from its band's edge, though by this method it first traps itself in this crystal, by 0.85 eV, which would lower the zero-phonon line by as much. In our tests in GaN, this method's emission peaks were 0.15 to 0.9 eV too low.", "F₂ and O₂ are taken as no richer than at 1000 K and 1 bar, and all else is at 0 K. With the Fermi level less than 1.88 eV above the valence-band top its energy is below zero, so it would form until it had pushed the Fermi level back.", "The charge 0 is stable by only 0.02 eV, which is within this method's error, so it may not be stable at all. Only the nearest neighbours are listed, so longer bonds may be left out. HSE06 often makes so wide a gap too narrow, by a few tenths of an eV or, in the widest, by over 2 eV, so levels may lie further from one edge or both than is given, and one just inside the true gap may be missed. The edges' error also passes into the formation energies of charged states, and of those with a shallow or localised carrier."]}, "run_times": {"this_property": ["Our DFT code, r²SCAN single point (18 atoms, 50 k-points): 15 s on 4 vCPUs (AMD EPYC).", "Our DFT code, HSE06 single point with band energies (18 atoms, 32 k-points, bands at 1 k-point): 45 s on 16 vCPUs (AMD EPYC).", "Our DFT code, r²SCAN single point with band energies (18 atoms, 108 k-points, bands at 4 k-points): 20 s on 4 vCPUs (AMD EPYC).", "Our DFT code, r²SCAN DFPT Γ-point phonons, permittivity and Born charges with their ground state (18 atoms, 50 k-points, further k-points of its own for the field's response): 74 s on 16 vCPUs (Intel Xeon).", "pydefect, finite-size charge corrections, 12 runs: 1 to 2 s each on 4 vCPUs (AMD EPYC), summing to 23 s.", "Its runs, timed or not, include those on the perfect crystal, and any on an element, but not those behind its hull of competing phases."]}}